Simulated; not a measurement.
{"formula": "LiUO3", "space_group": "R3c", "property": "magnetic ordering temperature, exchange couplings and magnons", "method": {"name": "r²SCAN+U (U = 1 eV on uranium) fit to collinear orders' energies, with a classical Monte Carlo", "program": "The DFT code and UppASD 6.0.2", "known_error": "Our tests had too few crystals with such spins to give its error."}, "notes": ["The couplings are from the energies of collinear orders, with the relaxed crystal held. 12 runs were made, in cells of up to 20 atoms. The k-meshes have 36 to 108 points.", "The Curie–Weiss temperature is much rougher than an ordering temperature, and can have the wrong sign where couplings compete.", "With the same couplings, quantum spins S would have mean-field and Curie–Weiss temperatures (S + 1)/S times as large as these classical ones.", "With a U the couplings and magnons may still be too strong. Classical spins order too low, which can hide that in the temperature.", "The remaining notes are on the crystal's structure and ground state.", "The ground state's moments on uranium are the spins alone, without the orbital moments that spin–orbit coupling brings. The real moments on uranium, and their order, may be quite different, or they may vanish.", "In our tests on UO₂, CeO₂ and CeF₃, the gap in r²SCAN+U was about 1 to 3 eV too narrow (against the measured gaps in Chen and Kaltsoyannis, J. Phys. Chem. C 126, 11426, 2022; Lukens et al., Chemical Science, 2023; and Itoh et al., Journal of Luminescence, 2009).", "With spin–orbit coupling a gap in r²SCAN+U is usually too narrow, so it needn't be nearer the real one than the gap without.", "r²SCAN+U can choose the wrong magnetic order, or give one to a crystal that really has none."], "structure": {"cell": {"a": 5.431, "c": 15.048}, "sites": [["Li", "6a", 0, 0, 0], ["U", "6a", 0, 0, 0.2333], ["O", "18b", 0.0241, 0.3414, 0.3136]], "relaxed_in": "r²SCAN+U (U = 1 eV on uranium)", "starting_structure": "a calculated one from the Materials Project"}, "values": {"neel_temperature_K": null}, "ground_state": {"method": "r²SCAN+U", "program": "dft", "energy_above_hull_meV_per_atom": 0, "magnetic_order": "antiferromagnetic"}, "notes_on_the_results": {"notes": ["Because of the f moments of U, none of the figures below is given as a value.", "They are fitted to E = −Σ J e·e over pairs of unit vectors, so a positive J favours parallel spins. There are 5 couplings, out to 8.0 Å, which take in those of longer bonds. The fit has no separate term for one bond within that reach. The fit misses the energies by 0.00 meV per spin, where those energies span 7.4 meV per spin. The spins are U 1.0 μB, by the orders' net moments. Spin–orbit coupling is left out, and the functional describes the f moments of U badly, so what follows may be far from the truth.", "The chief couplings in meV, each with the first atom's number of such neighbours and how their spins lie: U–U −1.23 (6 at 4.01 Å, opposed), +0.03 (6 at 5.43 Å, parallel), 0.00 (6 at 5.92 Å, parallel), −0.01 (6 at 6.75 Å, opposed), +0.01 (6 at 8.03 Å, parallel).", "All of one atom's couplings add up to: U +7.61 meV. In such a sum each counts as positive where it favours this order. In the model, parallel spins lie 7.4 meV per spin above this order, with the structure held.", "In the model this order is stable against every small turn, so no spiral, canting or other order lies lower.", "In a classical Monte Carlo (UppASD) it orders at 21 K, against 29 K in mean field. The Curie–Weiss temperature is −28 K.", "Magnons, by UppASD's linear spin-wave theory without anisotropy: their band is 15 meV wide, and long waves travel at 5.7 km/s."]}, "run_times": {"this_property": ["r²SCAN+U single point, 9 runs (spin-polarised): from 23 s (10 atoms, 108 k-points) to 79 s (20 atoms, 48 k-points) on 4 vCPUs (AMD EPYC), summing to 8.1 min.", "r²SCAN+U single point, 3 runs (20 atoms, spin-polarised): from 33 s to 42 s (both of those: 48 k-points) on 16 vCPUs (AMD EPYC), summing to 1.8 min.", "UppASD, classical Heisenberg Monte Carlo temperature scan with the model's ground state and spin waves (2 spins and 30 couplings per cell, supercells of some thousands of spins): 19 s on 16 vCPUs (AMD EPYC).", "Together these used 66 vCPU-minutes."]}}